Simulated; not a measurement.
{"formula": "MnSnF4", "space_group": "C2/c", "property": "band gap", "method": {"name": "HSE06, without phonons or spin–orbit coupling, but for the values that name the coupling", "program": "dft"}, "notes": ["Excitations within a partly filled d shell can absorb light far below this gap.", "That is with the moments along c, and is only an estimate, since a magnet's band edges may be other states in the two methods.", "Coordinates of k are in the reciprocal axes of the conventional cell.", "The remaining notes are on the crystal's structure and ground state.", "r²SCAN+U can choose the wrong magnetic order, or give one to a crystal that really has none."], "caution": "The crystal's structure or ground state is in some doubt; see the notes after the results.", "structure": {"cell": {"a": 11.993, "b": 5.635, "c": 5.59, "beta": 111.12}, "sites": [["Mn", "4e", 0, 0.198, 0.25], ["Sn", "4c", 0.25, 0.25, 0], ["F", "8f", 0.1106, 0.0509, 0.6147], ["F", "8f", 0.1274, 0.4305, 0.2223]], "relaxed_in": "r²SCAN+U (U = 1.7 eV on Mn)", "starting_structure": "a calculated one from the Alexandria database"}, "values": {"band_gap_eV": 4.05, "gap_type": "direct", "valence_top_at": "zone-boundary point k = (1, 0, 0)", "conduction_bottom_at": "zone-boundary point k = (1, 0, 0)", "least_direct_gap_eV": 4.05, "band_gap_with_spin_orbit_eV": 4.02, "sizes_of_the_largest_moments_within_atomic_spheres_μB": {"Mn": 4.22}}, "ground_state": {"method": "r²SCAN+U", "program": "dft", "energy_above_hull_meV_per_atom": 94, "band_gap_eV": 3.22, "band_gap_with_spin_orbit_eV": 3.19, "magnetic_order": "antiferromagnetic"}, "notes_on_the_results": {"notes": ["The gap with spin–orbit coupling is HSE06's, less the 0.03 eV that the coupling takes from the gap in r²SCAN+U on this structure.", "The remaining notes are on the crystal's structure and ground state.", "Another structure of this formula, one from Alexandria in space group P-1, lies 76 meV per atom below the crystal."], "on_the_method": {"known_error": "We have no test on such salts of divalent manganese, and in our tests on ten ionic halides without moments, to which it gave 4 to 6 eV, HSE06 was 1.1 to 2.6 eV narrower than the measured band gap."}}, "run_times": {"this_property": ["HSE06 single point with band energies (12 atoms, 32 k-points, bands at 4 k-points, spin-polarised): 44 s on 16 vCPUs (Intel Xeon)."]}}